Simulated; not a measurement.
{"formula": "Na6Sn2S7", "space_group": "C2/c", "property": "band gap", "method": {"name": "HSE06, without phonons or spin–orbit coupling, but for the values that name the coupling", "program": "dft", "known_error": "In our tests on 150 semiconductors to which it gave 1 to 4 eV, HSE06 missed the measured gap by 0.3 eV on average, and was up to about 1 eV too narrow in ionic ones."}, "notes": ["The change that spin–orbit coupling makes to the gap is from HSE06 made self-consistent with it."], "structure": {"cell": {"a": 9.38, "b": 10.741, "c": 15.234, "beta": 105.42}, "sites": [["Na", "4a", 0, 0, 0], ["Na", "4e", 0, 0.0689, 0.25], ["Na", "8f", 0.1004, 0.3565, 0.5742], ["Na", "8f", 0.2237, 0.2287, 0.8631], ["Sn", "8f", 0.159, 0.4118, 0.3644], ["S", "4e", 0, 0.5466, 0.25], ["S", "8f", 0.0408, 0.2294, 0.3966], ["S", "8f", 0.1216, 0.1341, 0.679], ["S", "8f", 0.2029, 0.4376, 0.9845]], "relaxed_in": "r²SCAN", "starting_structure": "a measured one from the Crystallography Open Database"}, "values": {"band_gap_eV": 3.21, "gap_type": "direct", "valence_top_at": "Γ", "conduction_bottom_at": "Γ", "least_direct_gap_eV": 3.21, "band_gap_with_spin_orbit_eV": 3.2, "least_direct_gap_with_spin_orbit_eV": 3.2}, "ground_state": {"method": "r²SCAN", "program": "dft", "energy_above_hull_meV_per_atom": 17, "band_gap_eV": 2.65, "band_gap_with_spin_orbit_eV": 2.65, "magnetic_order": "none"}, "run_times": {"this_property": ["HSE06 single point with band energies (30 atoms, 18 k-points, bands at 4 k-points): 59 s on 32 vCPUs (AMD EPYC).", "HSE06 single point (30 atoms, 9 k-points): 32 s on 16 vCPUs (AMD EPYC).", "HSE06+SOC single point (30 atoms, 9 k-points): 81 s on 32 vCPUs (AMD EPYC).", "Together these used 83 vCPU-minutes."]}}